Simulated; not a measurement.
{"material": "amorphous Al₄₁B₃₇Mg₂₂ oxide", "family": "silicate glasses and oxynitrides", "design": {"base": "Al", "second": "Mg", "second_percent": 22, "third": "B", "third_percent": 37, "fourth": null, "fourth_percent": 0, "nitrogen": 0}, "nominal_atomic_percent": {"Al": 17.15, "B": 15.48, "Mg": 9.21, "O": 58.16}, "method": "One cell of this glass, which learned potentials quenched from the melt and DFT then relaxed. One cell's values scatter about the glass's. Springs kept the hot anions from pairing. So fast a quench leaves more disorder than a real glass has, and the composition may really crystallise or unmix. VASP then calculated the cells in r²SCAN+rVV10 at one k-point, without spin. A learned potential proposes how the ions follow a strain or a field, and directions in which it slides are pinned. That can leave one cell's modulus a fifth too high. The moduli are Voigt's averages, an upper bound. Neighbours are counted within 1.32 times the cation's usual distance to its three nearest anions, and their means are over the cations. The mean bond length averages each kind of bond's median. The formation energy is from the elements' crystals and molecules, with no correction. The electrons' responses are plain r²SCAN's. The spectrum is of independent electrons on a finer mesh, with the empty bands raised by HSE06's shift. Tauc's line is fitted where α is 30,000 to 200,000 per cm, and no gap is given where it ends well below the cells' lowest transitions. The index is at 633 nm, from ε∞ in a finite field, with that spectrum's dispersion.", "check_against_measurements": {"summary": "Against measurements on dense films and bulk glasses of oxides and oxynitrides, this method's mean error, and its root-mean-square error in a change, were: density 1% low and 5% (45 cases); Young's modulus 18% low and 21% (29 cases); index 1% high and 3% (34 cases); dielectric constant κ 3% low and 37% (76 cases); Tauc gap 13% low and 23% (31 cases, and 1 with no value). Over amorphous materials of all sorts, they were 1% high and 2% for 50 bond lengths, and 1% high and 13% for 53 coordination numbers. No formation energy or thermal conductivity was compared.", "properties": {"density": {"bar": "met", "least_change_taken_as_resolved": "12%"}, "Young's modulus": {"bar": "missed, with an error in a change of 21% (23% among films), against a bar of 11% and 64% for predicting no change", "least_change_taken_as_resolved": "26%"}, "refractive index": {"bar": "missed, with an error in a change of 4.1% among films, against a bar of 3.5% and 19% for predicting no change", "least_change_taken_as_resolved": "7%"}, "dielectric constant κ": {"bar": "missed, with an error in a change of 37% (45% among films), against a bar of 15% and 90% for predicting no change", "least_change_taken_as_resolved": "57%"}, "Tauc gap": {"bar": "missed, with an error in a change of 23%, against a bar of 9% and 39% for predicting no change", "least_change_taken_as_resolved": "26%"}, "mean bond length": {"bar": "missed, with an error in a change of 2.7% among films, against a bar of 2% and 22% for predicting no change", "least_change_taken_as_resolved": "4%"}, "mean coordination number": {"bar": "missed, with an error in a change of 13% (15% among films), against a bar of 10% and 69% for predicting no change", "least_change_taken_as_resolved": "17%"}}}, "atoms_in_the_cell": {"Al": 16, "B": 16, "Mg": 9, "O": 57}, "density_g_per_cm3": 2.85, "mean_coordination": 4.195, "mean_bond_length_angstrom": 1.758, "formation_energy_ev_per_atom": -2.911, "static_dielectric_constant": 7.499, "refractive_index": 1.629, "tauc_gap_ev": 6.581, "electronic_dielectric_constant": 2.62, "hse06_gap_between_levels_at_gamma_ev": 6.181, "failures": ["It gave no elastic constants. They came out unstable, which this method's noise can cause."], "structure_from_the_learned_potential": {"cubic_cell_side_angstrom": 10.062, "positions_angstrom": {"Al": [[3.432, 8.635, 0.543], [6.855, 8.479, 4.332], [6.618, 1.479, 4.808], [2.287, 8.921, 3.464], [8.487, 0.373, 0.882], [7.311, 4.651, 7.332], [2.974, 1.64, 0.026], [4.59, 7.151, 4.291], [1.862, 0.938, 7.001], [4.71, 3.768, 5.692], [6.618, 8.189, 0.061], [0.479, 3.977, 0.628], [9.942, 6.402, 7.359], [6.633, 7.153, 7.067], [8.09, 2.644, 9.097], [1.26, 6.624, 1.862]], "B": [[9.842, 3.825, 8.087], [2.685, 4.72, 0.166], [9.416, 8.758, 8.559], [4.301, 1.991, 8.065], [5.112, 3.226, 2.338], [8.685, 6.27, 1.129], [9.48, 0.183, 6.587], [4.07, 4.993, 3.397], [2.024, 3.096, 5.25], [6.419, 0.98, 7.503], [0.741, 4.09, 3.332], [9.594, 8.913, 4.515], [7.702, 3.926, 4.647], [2.101, 6.987, 5.811], [0.994, 0.692, 1.863], [2.54, 8.297, 7.672]], "Mg": [[9.594, 6.429, 4.125], [9.832, 1.665, 3.859], [5.142, 4.152, 8.921], [5.387, 9.768, 2.411], [5.645, 6.213, 1.731], [5.91, 1.292, 0.317], [4.4, 6.843, 8.662], [7.955, 3.63, 2.086], [3.606, 1.365, 3.884]], "O": [[2.294, 3.402, 0.34], [8.34, 4.9, 3.973], [8.189, 6.223, 6.993], [1.568, 5.501, 0.546], [6.363, 8.164, 8.422], [9.591, 7.024, 1.833], [3.807, 5.254, 9.752], [7.087, 1.246, 8.675], [5.918, 7.622, 3.122], [0.768, 6.659, 5.819], [8.528, 8.054, 4.57], [0.006, 7.57, 8.636], [5.241, 1.892, 2.187], [2.882, 4.048, 5.491], [0.625, 8.454, 3.905], [4.94, 7.661, 0.514], [9.05, 9.129, 7.235], [8.752, 3.472, 7.35], [1.791, 0.659, 3.014], [7.44, 6.771, 0.779], [4.579, 2.368, 9.524], [4.762, 5.276, 4.576], [2.247, 8.099, 1.802], [3.83, 6.102, 2.678], [7.028, 4.028, 8.98], [2.849, 1.59, 8.262], [6.029, 4.192, 1.99], [2.99, 8.305, 8.95], [0.817, 3.33, 4.517], [9.073, 9.469, 9.639], [2.059, 9.278, 6.91], [0.556, 4.889, 7.919], [4.564, 3.209, 7.348], [5.067, 2.259, 4.829], [9.889, 3.08, 9.283], [9.694, 0.505, 2.167], [3.993, 0.199, 0.734], [5.048, 0.87, 7.566], [8.969, 4.941, 0.892], [2.758, 7.037, 7.067], [6.857, 9.672, 1.002], [0.134, 1.167, 7.147], [1.072, 5.401, 3.233], [6.805, 4.049, 5.7], [9.535, 0.11, 5.133], [7.891, 2.613, 4.098], [5.848, 7.754, 5.606], [6.743, 0.058, 3.823], [0.254, 3.308, 2.308], [2.814, 7.391, 4.713], [5.691, 5.709, 7.556], [1.437, 0.953, 0.636], [7.143, 0.923, 6.365], [7.95, 2.079, 0.773], [2.261, 1.746, 5.476], [3.94, 9.436, 3.708], [3.888, 3.693, 2.909]]}}, "structure_relaxed_by_dft": {"cubic_cell_side_angstrom": 10.037, "positions_angstrom": {"Al": [[3.419, 8.619, 0.532], [6.831, 8.458, 4.309], [6.605, 1.475, 4.781], [2.287, 8.91, 3.461], [8.466, 0.362, 0.89], [7.299, 4.637, 7.317], [2.966, 1.636, 0.034], [4.579, 7.133, 4.275], [1.852, 0.94, 6.985], [4.711, 3.773, 5.684], [6.598, 8.167, 0.055], [0.479, 3.955, 0.639], [9.931, 6.37, 7.341], [6.629, 7.141, 7.044], [8.078, 2.629, 9.077], [1.271, 6.616, 1.864]], "B": [[9.835, 3.798, 8.064], [2.682, 4.709, 0.167], [9.402, 8.733, 8.543], [4.291, 1.982, 8.049], [5.086, 3.205, 2.331], [8.665, 6.254, 1.12], [9.442, 0.19, 6.573], [4.041, 4.97, 3.381], [2.02, 3.124, 5.271], [6.401, 0.954, 7.484], [0.736, 4.091, 3.344], [9.57, 8.905, 4.498], [7.683, 3.929, 4.628], [2.097, 6.948, 5.786], [0.989, 0.691, 1.866], [2.522, 8.277, 7.645]], "Mg": [[9.569, 6.43, 4.103], [9.827, 1.676, 3.851], [5.138, 4.141, 8.904], [5.363, 9.755, 2.404], [5.616, 6.19, 1.705], [5.897, 1.282, 0.316], [4.372, 6.829, 8.618], [7.923, 3.618, 2.081], [3.59, 1.379, 3.873]], "O": [[2.294, 3.388, 0.35], [8.321, 4.903, 3.95], [8.178, 6.201, 6.981], [1.561, 5.487, 0.55], [6.367, 8.158, 8.392], [9.571, 7.008, 1.831], [3.804, 5.246, 9.724], [7.069, 1.242, 8.654], [5.893, 7.6, 3.099], [0.761, 6.63, 5.797], [8.503, 8.041, 4.554], [0.024, 7.544, 8.611], [5.229, 1.872, 2.184], [2.875, 4.082, 5.516], [0.633, 8.437, 3.901], [4.921, 7.642, 0.494], [9.017, 9.106, 7.221], [8.736, 3.454, 7.327], [1.786, 0.677, 3.024], [7.417, 6.751, 0.772], [4.572, 2.364, 9.509], [4.752, 5.263, 4.552], [2.248, 8.094, 1.799], [3.803, 6.073, 2.651], [7.023, 4.02, 8.965], [2.837, 1.589, 8.247], [5.999, 4.179, 1.984], [2.964, 8.29, 8.927], [0.807, 3.345, 4.539], [9.07, 9.447, 9.625], [2.045, 9.257, 6.878], [0.58, 4.861, 7.895], [4.573, 3.193, 7.328], [5.061, 2.266, 4.81], [9.868, 3.06, 9.27], [9.665, 0.497, 2.179], [3.99, 0.202, 0.73], [5.027, 0.842, 7.556], [8.949, 4.92, 0.89], [2.752, 7.008, 7.047], [6.836, 9.644, 0.998], [0.128, 1.167, 7.143], [1.075, 5.401, 3.23], [6.788, 4.051, 5.686], [9.508, 0.127, 5.118], [7.87, 2.612, 4.079], [5.833, 7.729, 5.584], [6.731, 0.058, 3.794], [0.254, 3.293, 2.322], [2.812, 7.368, 4.694], [5.683, 5.698, 7.538], [1.43, 0.947, 0.638], [7.12, 0.904, 6.338], [7.931, 2.069, 0.781], [2.272, 1.768, 5.479], [3.935, 9.429, 3.714], [3.854, 3.662, 2.906]]}}, "run_times": ["melt and quench on the learned potential PET-MAD-S 1.6 (with VASP's single points, to correct its pressure), 6 runs (98 atoms): 2,607 to 5,682 s each on 4 vCPUs (AMD EPYC, Intel Xeon).", "r²SCAN+rVV10 relaxation in VASP, 6 runs (98 atoms): 142 to 637 s each on 16 vCPUs (AMD EPYC, Intel Xeon).", "r²SCAN response to a field in VASP, 4 runs (98 atoms): 345 to 731 s each on 16 vCPUs (AMD EPYC, Intel Xeon).", "r²SCAN+rVV10 force constants in VASP, 4 runs (98 atoms): 357 to 409 s each on 16 vCPUs (AMD EPYC, Intel Xeon).", "r²SCAN+rVV10 elastic constants in VASP, 5 runs (98 atoms): 498 to 904 s each on 16 vCPUs (AMD EPYC, Intel Xeon).", "HSE06 levels in VASP, 4 runs (98 atoms): 83 to 136 s each on 16 vCPUs (AMD EPYC, Intel Xeon).", "r²SCAN optical spectrum in VASP, 4 runs (98 atoms): 215 to 431 s each on 16 vCPUs (AMD EPYC).", "r²SCAN+rVV10 elastic constants in VASP, with no result: 383 s on 16 vCPUs (AMD EPYC)."]}